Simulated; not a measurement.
{"formula": "BiInS2", "space_group": "C2/m", "property": "pair of antisites", "of": {"defect": "Bi and In on each other's sites", "charge": 0}, "method": {"name": "r²SCAN+rVV10 supercell, relaxed in a fixed cell", "program": "dft", "known_error": "It wasn't checked against measurement; in our tests larger cells changed it by up to 0.52 eV, and may change it by more where the two atoms aren't neighbours or leave their sites."}, "notes": ["An element's sites are numbered in the order in which the structure lists them.", "The values leave out spin–orbit coupling."], "caution": "Some of these results are doubtful; see the notes after them.", "values": {"energy_to_exchange_two_nearby_atoms_eV": null}, "structure": {"cell": {"a": 16.721, "b": 3.987, "c": 6.389, "beta": 91.21}, "sites": [["Bi", "4i", 0.2466, 0, 0.6823], ["In", "2a", 0, 0, 0], ["In", "2d", 0, 0.5, 0.5], ["S", "4i", 0.0852, 0, 0.6631], ["S", "4i", 0.4156, 0, 0.828]], "relaxed_in": "r²SCAN+rVV10", "starting_structure": "a calculated one from the Alexandria database"}, "ground_state": {"method": "r²SCAN+rVV10", "program": "dft", "energy_above_hull_meV_per_atom": 32, "magnetic_order": "none"}, "notes_on_the_results": {"notes": ["Another defect let the crystal relax to a form that is 5 meV per atom lower, so the crystal may be unstable, though in a metal so small a gain may come from the sampling of k-points.", "Its energy isn't settled. Of the 12 atoms over 5.1 Å away, it moves 1 by more than the 0.5 Å that is allowed. The largest such move is Bi's 0.53 Å, so the supercell may be too small for it, or the crystal unstable. In a supercell of 48 atoms that repeats every 12.0 Å, the calculation gave 1.07 eV for the exchange of Bi–In1 (5.07 Å). A lone swap's energy in this crystal may be very different, so nothing here counts as a value. A learned potential (PET-OMat) finds the crystal itself ready to distort, which may be its own error, so DFT started from the undistorted crystal. Other minima weren't looked for, and one may be lower.", "The remaining notes are on the crystal's structure and ground state.", "Spin–orbit coupling takes the ground state's density of states at the Fermi level from 0.03 to 0.06 per eV per atom."]}, "run_times": {"this_property": ["The learned potential PET-OMat, relaxations of a supercell with an antisite pair (48 atoms, 4 defect positions): 42 s on 16 vCPUs (Intel Xeon).", "r²SCAN+rVV10 relaxation in a fixed cell, 5 runs (48 atoms, 16 k-points): from 67 s (12 steps) to 2.1 min (18 steps) on 16 vCPUs (AMD EPYC), summing to 8.2 min.", "r²SCAN+rVV10 single point, 5 runs: from 14 s (8 atoms, 750 k-points) to 3.4 min (48 atoms, 5×5×5 k-mesh) on 16 vCPUs (AMD EPYC), summing to 10 min.", "r²SCAN+rVV10 single point (8 atoms, 96 k-points): 15 s on 4 vCPUs (AMD EPYC).", "Together these used 5.2 vCPU-hours.", "Its runs, timed or not, include those on the perfect crystal."]}}